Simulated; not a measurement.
{"formula": "K3NbO3S", "space_group": "P2_1/m", "property": "orbital make-up of the electronic states", "method": {"name": "r²SCAN, with Löwdin's projections of the states", "program": "our DFT code", "known_error": "In our tests on 61 crystals, our DFT code and VASP agreed within 0.05 eV on a centre and 1 point on a share nine times in ten, but another choice of orbitals often changes a share by 10 to 60% of itself, and typically moves a centre by 0.1 eV, or by 0.3 for an early metal's d and 0.7 for a metal's p."}, "notes": ["Our DFT code projects the states on free atoms' orbitals, made orthogonal by Löwdin's method, and our own script averages over energy, so counts and shares are approximate.", "A shell's centre is the mean energy of the middle 80% of its filled states, over all its element's atoms, and its marks are the means around their 10% and 90% points. Its count includes its share of the bonds, so a formally empty shell has one too.", "What a shell has below the lowest energy that is counted, as in the 2s bands of N, O and F, is left out, so its count can be short.", "Energies are from the valence-band top, and states are counted down to −12 eV, or −17 for K 3p. A shell may have gaps between its marks, so its centre is a mean and needn't be a level. Weight in a distant band can pull a mark far out, and the centre too.", "The shares of the highest filled and the lowest empty state are means over any states that are degenerate with them. Those within 0.3 eV can differ, since a flatter band nearby can outweigh that state.", "The remaining notes are on the crystal's structure and ground state.", "In a wide-gap oxide of Ti, V, Nb, Ta, Mo or W, the gap in r²SCAN is typically 0 to 15% below the measured edge of absorption, by our tests."], "caution": "Some of these results are doubtful; see the notes after them.", "structure": {"cell": {"a": 6.815, "b": 6.115, "c": 8.883, "beta": 103.95}, "sites": [["K", "2e", 0.191, 0.25, 0.033], ["K", "2e", 0.2548, 0.25, 0.4955], ["K", "2e", 0.7322, 0.25, 0.2185], ["Nb", "2e", 0.7887, 0.25, 0.7096], ["O", "2e", 0.6748, 0.25, 0.5011], ["O", "4f", 0.0526, 0.5081, 0.2369], ["S", "2e", 0.5334, 0.25, 0.8483]], "relaxed_in": "r²SCAN", "starting_structure": "a calculated one from the Open Quantum Materials Database"}, "values": {"filled_shells": {"K 3p": {"electrons_per_atom": 6.0, "centre_eV": -12.3, "lower_mark_eV": -12.5, "upper_mark_eV": -12.0}, "Nb 4d": {"electrons_per_atom": 3.0, "centre_eV": -2.79, "lower_mark_eV": -3.5, "upper_mark_eV": -2.2}, "O 2p": {"electrons_per_atom": 4.9, "centre_eV": -1.9, "lower_mark_eV": -3.1, "upper_mark_eV": -0.9}, "S 3p": {"electrons_per_atom": 5.0, "centre_eV": -0.65, "lower_mark_eV": -1.8, "upper_mark_eV": -0.1}}, "shares_within_0.3_eV_of_the_valence_band_top_percent": {"S 3p": 78, "O 2p": 17, "Nb 4d": 2, "the rest": 4}, "shares_within_0.3_eV_of_the_conduction_band_bottom_percent": {"Nb 4d": 7, "O 2p": 2, "S 3p": 1, "the rest": 90}, "shares_of_the_highest_filled_state_percent": {"S 3p": 80, "O 2p": 16, "Nb 4d": 2, "the rest": 2}, "shares_of_the_lowest_empty_state_percent": {"Nb 4d": 2, "O 2p": 1, "the rest": 96}}, "ground_state": {"method": "r²SCAN", "program": "our DFT code", "energy_above_hull_meV_per_atom": 20, "magnetic_order": "none"}, "notes_on_the_results": {"notes": ["The highest energy at which K 3p holds most of the states is −11.96 eV, and the next band begins 1.45 eV above that.", "The rest of the states lies in shells that aren't named, such as most elements' outer s, or in no orbital, as between the atoms. At the conduction-band bottom it is so large that the named shells are a poor description. Most metals' empty p shells aren't projected on, so their neighbours' counts and shares take in part of that weight."]}, "run_times": {"this_property": ["Our DFT code, r²SCAN single point with density of states (16 atoms, 48 k-points, 567-point k-mesh for the density of states): 34 s on 16 vCPUs (Intel Xeon)."]}}